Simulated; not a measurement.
{"what": "the O 1s, Ti 2p and N 1s XPS lines at a defect", "defect": "interstitial O", "place": "3.2 Å inside the electrode from interface 1", "stack": "amorphous Al₂O₃ between TiN(001) electrodes with 5.2 more O per nm²", "series": ["XPS lines: Interstitial O, in a stack of amorphous Al₂O₃ between TiN(001) electrodes with 5.2 more O per nm², by its depth", "XPS lines: Interstitial O inside the electrode, for amorphous Al₂O₃ between electrodes, by the electrode"], "model": "The clean cell has 312 atoms and an area of 116 Å², with sides of 10.8 and 10.8 Å. It repeats the electrode and the oxide with no vacuum, so it's a shorted capacitor with two interfaces, whose outer planes of metal are 18.9 Å apart. The electrode is 5 atomic planes of rock-salt TiN(001). It has r²SCAN's lattice. The oxide has 6 O atoms beyond its formula for each interface. So thin a glass lies partly in layers along the electrodes. The learned potential PET-MAD melted the oxide and cooled it over 19 ps to its bulk's density, with springs that kept the electrode whole and the layers from mixing. r²SCAN took the lowest of 3 such stacks, tried 14 local disturbances on it (none of the last round lowered it by over 0.06 eV), and relaxed its atoms and period. It is one model, and a real interface has many structures. A barrier comes from a straight line through the oxide's inner potentials, extended towards the metal, though in a glass they can bend. ", "method": "XPS binding energies by ΔSCF in VASP 6.6.1, with plane waves to 420 eV and PAW potentials, in the meta-GGA r²SCAN, the meta-GGA LAK and the GGA PBEsol, each self-consistent. A binding energy is the total energy with one core electron taken from one atom, less the ground state's, with the atoms held. The valence electrons relax about the hole. The hole is spherical and has no spin, and the other core electrons are frozen, so there are no multiplets, spin–orbit splittings, satellites or widths. The structures were relaxed beforehand in our DFT code's r²SCAN. The runs have the one k-point (¼, ¼, 0), 0.2 eV of Gaussian smearing and no spin. The electron goes to the Fermi level, so the cell stays neutral. The hole's periodic images are removed by this study's own model of a Gaussian charge between grounded plates, with the oxide's calculated optical permittivity. The metal's electrons screen the hole, partly on its own atom, whose gain is counted in the bands within about 1 eV of the Fermi level. Holes are made only in the metal and within about 5.5 Å of it, since in so small a cell a further one and its images can pull the oxide's conduction band down to the Fermi level. The defect has the lowest form that a search found near its site, from starts that were built by rule or proposed by learned potentials. It's named as it was built, and its bonds show what it became. Only a few of the added and near atoms have a hole. Most near ones were picked for a bond to an added atom or for the largest change of their potential in our DFT code, so they aren't typical. The Fermi level sets its charge. Its own images are removed by that model too, with the static permittivity and a charge that is fitted to the far atoms' levels. The PAW files are Al_GW, N, O and Ti_sv. Where mixing didn't settle, a run went on by direct minimisation, and any error from FEXCP is that first try's.", "known_errors": "Against measurements, this study's HSE06 values (r²SCAN's at metals) were off on average by 0.32 eV (28.4%) in 55 shifts of atoms at interfaces or defects (with the right sign in 50 of the 51 of 0.3 eV or more), 0.33 eV (12.1%) in 16 shifts between layers (with the right sign in 16 of the 16 of 0.3 eV or more) and 0.42 eV (42% of a typical shift of 1 eV) in 38 lines counted from another element's or from a metal's Fermi level. Our marks are 25% with nine right signs in ten for each of the first two groups, and 0.5 eV for the third. By those, the first misses. Without GeO₂'s values, whose miss led us to change Ge's PAW file, the first group was 0.29 eV (26.6%) off, and the first misses. 49 more measured values have no calculated one. A measured peak's assignment to a bonding is itself often inferred, and some were measured on another shell, as Ga's and Ge's 3d. Of the shifts in the first two groups, O's 12 were 0.50 eV (32.1%) off. As a test of the frozen core, HSE06's shifts between gas molecules were set against all-electron ΔSCF in PySCF: O 1s was, on average over 15 shifts, 0.02 eV (1%) off; Ti 2p was, in one shift, 0.29 eV (7%) too large; N 1s was, on average over 5 shifts, 0.07 eV (2%) off. The oxide's binding energies include this model's interface dipole, and are probably too high: against 18 measurements, such stacks' barriers for electrons in our DFT code's HSE06 were 0.8 eV off on average (25%) with oxidised interfaces and 1.3 eV (42%) with stoichiometric ones, mostly too low. In r²SCAN, in two stacks on Ru, a 4 × 4 mesh of k-points lowered the metal's line by 0.12 to 0.13 eV, which can be most of a metal atom's shift, and six of the oxide's by up to 0.06 eV (6% of a shift of 1 eV). In four stacks, twice the area moved eight of the oxide's lines by −0.07 to +0.12 eV. It raised most those whose hole draws part of an electron into the oxide, as happens where the barrier is low. ", "conventions": "A shift is positive where the binding energy is higher, and counts from a layer's mean line in the clean stack: O 1s from that of the amorphous Al₂O₃ and Ti 2p and N 1s from that of the electrode. A mean line is that of the layer's regular inner atoms, with their mean initial state and the mean screening of up to three of them. In the oxide they are those 3 to 5.5 Å from the metal, which screens them more than it would a thick film, and so unevenly that this zero is uncertain by a few tenths of an eV. A shift's initial-state part is that of the core's Kohn–Sham level in the ground state, and its final-state part is the rest, which comes from how the hole is screened. Each binding energy is calculated as a difference from the same line in a gas, and put on an absolute scale by the measured O 1s at 539.9 eV in H₂O (as given in Huang, J. Chem. Theory Comput., 20, 7990, 2024), Ti 2p₃/₂ at 465.4 eV in TiCl₄ (as given in Kahk, Faraday Discuss., 236, 364, 2022) and N 1s at 405.56 eV in NH₃ (as given in Huang, J. Chem. Theory Comput., 20, 7990, 2024). A shift uses no measured value. Bader charges are our DFT code's, in r²SCAN, without the hole. Atoms keep their numbers in the clean stack. A depth counts from the plane that divides two layers, which an interface's own atoms can lie on either side of. Added atoms follow the last. A change is an atom's binding energy with the defect, less its own in the clean stack. Places in Å count from the defect's centre, with z across the layers.", "mean_lines_of_the_clean_stack": [{"line": "Ti 2p", "layer": "electrode", "inner_atoms": 13, "of_which_a_hole_counts_in_the_mean": 1, "shift_eV": "the zero", "Ti 2p₃/₂ binding energy from the Fermi level, eV": {"r²SCAN": 455.04, "LAK": 454.91, "PBEsol": 455.49}, "standard_deviation_of_their_initial_state_shifts_in_PBEsol_eV": 0.03}, {"line": "N 1s", "layer": "electrode", "inner_atoms": 13, "of_which_a_hole_counts_in_the_mean": 1, "shift_eV": "the zero", "N 1s binding energy from the Fermi level, eV": {"r²SCAN": 397.29, "LAK": 397.24, "PBEsol": 397.5}, "standard_deviation_of_their_initial_state_shifts_in_PBEsol_eV": 0.02}, {"line": "O 1s", "layer": "amorphous Al₂O₃", "inner_atoms": 29, "of_which_a_hole_counts_in_the_mean": 3, "shift_eV": "the zero", "O 1s binding energy from the Fermi level, eV": {"r²SCAN": 530.75, "LAK": 530.79, "PBEsol": 530.82}, "standard_deviation_of_their_initial_state_shifts_in_PBEsol_eV": 0.58, "part of the line that is screening by the other layers, in the continuum model, eV": -0.48}], "the_same_atoms_in_the_clean_stack": [{"atom": "Ti72", "place": "4.3 Å into the electrode from the electrode's outer plane at interface 1", "bonds_angstrom": {"N68": 2.114, "N69": 2.114, "N61": 2.114, "N60": 2.116, "N90": 2.133, "N38": 2.146}, "bader_charge": 1.81, "Ti 2p shift, eV": {"r²SCAN": 0.01, "LAK": 0.01, "PBEsol": 0.01}, "parts_of_PBEsol's_shift_eV": {"initial_state": -0.01, "final_state": 0.02}, "Ti 2p₃/₂ binding energy from the Fermi level, eV": {"r²SCAN": 455.05, "LAK": 454.93, "PBEsol": 455.5}}, {"atom": "N83", "place": "2.2 Å into the electrode from the electrode's outer plane at interface 1", "bonds_angstrom": {"Ti86": 2.108, "Ti95": 2.114, "Ti87": 2.144, "Ti94": 2.146, "Ti65": 2.163, "Ti117": 2.178}, "bader_charge": -1.8, "N 1s shift, eV": {"r²SCAN": -0.21, "LAK": -0.22, "PBEsol": -0.19}, "parts_of_PBEsol's_shift_eV": {"initial_state": -0.14, "final_state": -0.05}, "N 1s binding energy from the Fermi level, eV": {"r²SCAN": 397.08, "LAK": 397.02, "PBEsol": 397.31}}], "with_the_defect": [{"place": "3.2 Å into the electrode from the electrode's outer plane at interface 1", "new_bonds_angstrom": {"Ti65–O313": 1.9, "Ti72–O313": 1.9, "Ti94–O313": 1.91, "Ti95–O313": 1.91}, "atoms_with_a_hole": [{"atom": "O313", "which": "added", "place": "3.2 Å into the electrode from the electrode's outer plane at interface 1", "bonds_angstrom": {"Ti65": 1.9, "Ti72": 1.9, "Ti95": 1.907, "Ti94": 1.91}, "bader_charge": -1.15, "O 1s shift, eV": {"r²SCAN": -0.31, "LAK": -0.52, "PBEsol": -0.14}, "parts_of_PBEsol's_shift_eV": {"initial_state": 1.65, "final_state": -1.79}, "O 1s binding energy from the Fermi level, eV": {"r²SCAN": 530.44, "LAK": 530.27, "PBEsol": 530.68}}, {"atom": "Ti72", "which": "bonded to the added O", "place": "4.3 Å into the electrode from the electrode's outer plane at interface 1", "bonds_angstrom": {"O313": 1.9, "N69": 2.098, "N68": 2.104, "N38": 2.132, "N60": 2.285, "N61": 2.286, "N90": 2.347}, "bader_charge": 1.87, "Ti 2p shift, eV": {"r²SCAN": 0.29, "LAK": 0.27, "PBEsol": 0.29}, "parts_of_PBEsol's_shift_eV": {"initial_state": 0.25, "final_state": 0.04}, "Ti 2p₃/₂ binding energy from the Fermi level, eV": {"r²SCAN": 455.32, "LAK": 455.19, "PBEsol": 455.78}, "change_eV": {"r²SCAN": 0.27, "LAK": 0.26, "PBEsol": 0.28}, "parts_of_PBEsol's_change_eV": {"initial_state": 0.27, "final_state": 0.01}}, {"atom": "N83", "which": "2.2 Å from the defect's centre", "place": "1.9 Å into the electrode from the electrode's outer plane at interface 1", "bonds_angstrom": {"Ti117": 1.966, "Ti86": 1.977, "Ti87": 1.992, "Ti95": 2.332, "Ti94": 2.376, "Ti65": 2.547}, "bader_charge": -1.61, "N 1s shift, eV": {"r²SCAN": -0.92, "LAK": -0.99, "PBEsol": -0.84}, "parts_of_PBEsol's_shift_eV": {"initial_state": -0.59, "final_state": -0.25}, "N 1s binding energy from the Fermi level, eV": {"r²SCAN": 396.37, "LAK": 396.25, "PBEsol": 396.66}, "change_eV": {"r²SCAN": -0.71, "LAK": -0.77, "PBEsol": -0.64}, "parts_of_PBEsol's_change_eV": {"initial_state": -0.45, "final_state": -0.19}}], "near_atoms_angstrom": {"O313": [0.0, 0.0, 0.0], "Ti65": [0.81, 1.22, -1.21], "Ti72": [-0.87, -1.29, -1.09], "Ti95": [-1.31, 0.81, 1.12], "Ti94": [1.26, -0.93, 1.1], "N83": [0.93, 1.41, 1.33], "N60": [1.39, -1.01, -1.31], "N61": [-1.47, 0.9, -1.31], "N90": [-0.98, -1.49, 1.24], "N113": [-1.28, 0.78, 3.09], "N112": [1.25, -0.89, 3.08], "N54": [2.85, 1.61, -1.1], "N55": [0.38, 3.25, -1.11], "N84": [-1.68, 2.84, 1.06], "N82": [3.27, -0.46, 1.07], "Ti86": [2.87, 1.66, 1.05], "Ti87": [0.42, 3.32, 1.06]}, "PBEsol's initial-state changes of the near atoms' lines, with no hole, eV": {"Ti65 2p": 0.2, "Ti72 2p": 0.27, "Ti95 2p": 0.14, "Ti94 2p": 0.13, "N83 1s": -0.45, "N60 1s": -0.41, "N61 1s": -0.42, "N90 1s": -0.35, "N113 1s": -0.01, "N112 1s": 0.01, "N54 1s": 0.01, "N55 1s": 0.03, "N84 1s": 0.03, "N82 1s": 0.03, "Ti86 2p": 0.09, "Ti87 2p": 0.05}}], "agreement_of_the_functionals_on_the_changes": {"margin": 0.1, "all methods": {"on_each_atom's_sign": {"agree": 2, "disagree": 0}, "on_each_pair's_order": {"agree": 1, "disagree": 0}}, "LAK against r²SCAN": {"on_each_atom's_sign": {"agree": 2, "disagree": 0}, "on_each_pair's_order": {"agree": 1, "disagree": 0}, "mean_difference": -0.035, "mean_absolute_difference_as_percent_of_the_mean_size": 7.1, "mean_absolute_difference_in_changes_between_atoms_as_percent_of_their_mean_size": 5.1}, "PBEsol against r²SCAN": {"on_each_atom's_sign": {"agree": 2, "disagree": 0}, "on_each_pair's_order": {"agree": 1, "disagree": 0}, "mean_difference": 0.04, "mean_absolute_difference_as_percent_of_the_mean_size": 8.2, "mean_absolute_difference_in_changes_between_atoms_as_percent_of_their_mean_size": 6.1}}, "median minutes for one hole on 32 CPUs, with each functional starting from the last one's orbitals": {"PBEsol": 9.7, "r²SCAN": 8.0, "LAK": 5.3}, "run_times": ["single points of the ground state in VASP, in PBEsol, then r²SCAN, then LAK, 2 runs (312 to 313 atoms): 1,322 to 1,781 s each on 32 vCPUs (AMD EPYC).", "single points with a core hole in VASP, in PBEsol, then r²SCAN, then LAK, 10 runs (312 to 313 atoms): 965 to 2,836 s each on 32 vCPUs (AMD EPYC)."]}